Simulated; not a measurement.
{"material": "amorphous SiO₂/largely crystalline HfO₂ with an oxide layer of 50% Rb and 50% Tb", "family": "dipole layers between amorphous silica and largely crystalline hafnia", "design": {"dopant": "Rb", "codopant": "Tb", "share": 50}, "added_cations_1e14_per_cm2": {"Rb": 3.63, "Tb": 3.63}, "method": "Learned potentials made this structure. NEP89 quenched the two films, and PET-MAD relaxed them, and then, with every mass set to 25 u, melted the middle of the stack at 5000 K, held it at 3200 K for 4.5 ps, cooled it to 1400 K in 9 ps and then to 100 K, and relaxed it. r²SCAN in our DFT code at 500 eV (PAW, Γ point, dipole correction) then relaxed it for up to 12 steps, towards 0.12 eV/Å. Atoms tagged 0 stayed where the potentials put them, and those tagged 2 moved as one body. The undoped stacks' and crystalline oxides' values were calculated beforehand in our DFT code, with the same PAW files. A threshold shift is the vacuum step of a blank, which is the same stack with a layer of HfO₂, less this stack's. The learned potential is poor for open 4f shells, so it melted Y in place of Tb, and only the DFT relaxation tells the two apart. There Tb is trivalent, with its 4f electrons held in the core, so their levels are left out of the gap.", "check_against_measurements": "This method missed its check: for six elements, differences between mean shifts were 0.32 V off, where 0.25 was allowed and predicting no change gives 0.44. That supports a large change's direction, and not its size. The other quantities are unchecked. No measured shift was compared for Rb. No measured shift was compared for Tb.", "limits": "There is no silicon channel, gate metal or fixed charge, and the layer was put at the interface by hand. The potentials have no explicit long-range electrostatics. PET-MAD's energies favour large dipoles more than r²SCAN's do, so it probably exaggerates differences between layers. The slab's free faces can set its gap. The melt's height is fixed by an assumed volume for each oxide, which the added thickness mostly repeats.", "note": "This is one small glass. Its step scatters from glass to glass by 0.6 to 1.2 V, depending on the layer, so only the mean of many is a prediction. A state's shares are as our DFT code divides it among the atoms, and another division would give other shares.", "caution": "Some of these results are doubtful; see the notes after them.", "zero_of_the_shifts": "The blank only adds HfO₂ to HfO₂, which should shift nothing, yet its vacuum step lies 0.26 ± 0.05 V from that of the stack with no layer, for an unknown cause. So the zero of these shifts is unsure by about that much, and those from the blank were mostly more negative than the measured ones.", "threshold_shift_of_all_cells_V": {"mean": -1.155, "standard_error": 0.095, "cells": 125, "mean_from_the_stack_with_no_layer": -0.887}, "r2SCAN": {"vacuum_step_hafnia_less_silica_eV": -0.522, "slab_gap_eV": 4.161, "highest_filled_state_shares": {"O": 0.95, "Si": 0.0, "Hf": 0.02, "Tb": 0.02, "Rb": 0.0}, "lowest_empty_state_shares": {"O": 0.42, "Si": 0.0, "Hf": 0.54, "Tb": 0.03, "Rb": 0.0}, "threshold_shift_V": -0.893, "largest_force_left_eV_per_angstrom": 0.104, "dopants": {"Rb": {"effective_coordination_number": 4.41, "oxygen_bond_angstrom": 2.848, "share_of_its_oxygens_on_Si": 0.63, "share_of_its_oxygens_on_Hf": 0.42}, "Tb": {"effective_coordination_number": 5.02, "oxygen_bond_angstrom": 2.263, "share_of_its_oxygens_on_Si": 0.32, "share_of_its_oxygens_on_Hf": 0.68}}, "Si_O_Si_bridges": 44, "oxygens_on_one_Si": 8, "O_O_bonds": 0}, "structure_from_the_learned_potentials": {"cell_angstrom": [10.5, 10.5, 29.0], "elements": "O O O O O Si Si O Si Si Si O Si Si O O O Si O Si Si O O Si Si Si O O O O O Si O O O O O O O O Si O O O Si O O O O O O O O Si O O O Si Si O Si Si Si O Si O Si O O O O O Hf O O O Hf O Hf O O O O O O O Hf O O O Hf Hf O O O O Hf O O O O O O Hf Hf O Hf O Hf O O Hf O O Hf Hf O O Hf O Hf O Hf O Hf O Hf O O Hf O Hf O O Hf O O O O O O O Hf Hf Tb Rb O Tb Rb O Tb O O Tb O O Rb O O Rb", "tags": "1010110000001111001011010011000100110011101000010101110010110100101101102112222212121122122122212121111111122221112221122112111222121212212112111111111111111111", "positions_angstrom": [[9.704, 7.387, 10.528], [6.463, 9.793, 5.08], [7.95, 5.815, 12.04], [7.145, 3.904, 5.46], [5.133, 5.427, 11.943], [9.373, 0.746, 8.836], [5.062, 9.721, 5.918], [4.737, 3.018, 6.004], [2.286, 0.317, 5.997], [1.471, 7.931, 7.266], [6.609, 5.971, 8.353], [3.157, 4.156, 7.734], [0.95, 6.37, 13.507], [9.394, 5.937, 11.241], [1.176, 8.053, 8.852], [3.322, 3.484, 12.581], [5.326, 6.929, 7.978], [5.747, 4.28, 6.195], [2.158, 7.211, 12.76], [3.699, 2.698, 7.193], [0.237, 8.586, 10.052], [4.71, 3.383, 10.431], [3.79, 0.089, 5.361], [3.912, 4.402, 11.427], [8.681, 3.822, 6.028], [6.807, 9.943, 8.347], [9.899, 9.93, 9.618], [3.959, 8.528, 11.1], [4.597, 8.189, 5.808], [6.177, 4.528, 7.746], [0.676, 4.201, 8.372], [3.838, 2.085, 9.887], [8.748, 3.639, 7.648], [8.982, 10.395, 5.14], [0.092, 5.617, 12.269], [6.729, 5.886, 9.913], [1.889, 9.407, 6.709], [8.011, 6.479, 7.632], [9.751, 2.175, 9.572], [7.735, 0.722, 8.812], [2.191, 4.124, 9.059], [4.516, 2.015, 8.412], [6.54, 2.631, 16.067], [9.978, 0.842, 7.357], [9.97, 1.032, 5.741], [5.452, 10.163, 7.457], [8.366, 7.775, 5.317], [2.28, 2.609, 9.673], [2.732, 6.909, 7.014], [1.254, 9.055, 11.209], [0.962, 0.732, 5.133], [2.902, 9.712, 13.146], [3.871, 0.889, 10.884], [2.602, 8.587, 12.0], [9.45, 2.54, 5.381], [2.49, 1.681, 6.871], [6.326, 7.787, 11.798], [7.912, 9.303, 5.658], [5.527, 9.099, 11.214], [6.258, 9.29, 9.724], [9.066, 6.73, 6.372], [6.464, 6.247, 11.461], [4.341, 6.862, 6.669], [4.889, 5.607, 5.764], [3.448, 9.436, 14.692], [9.337, 5.275, 5.69], [9.751, 3.698, 8.923], [5.817, 10.27, 12.25], [0.046, 7.358, 6.702], [2.751, 5.045, 10.323], [9.332, 4.697, 10.139], [7.828, 9.237, 7.292], [9.554, 9.481, 22.38], [4.336, 8.077, 14.797], [9.8, 2.163, 20.264], [0.167, 0.731, 22.101], [6.886, 7.73, 23.471], [5.734, 2.48, 23.911], [4.295, 2.479, 22.391], [2.926, 9.472, 23.853], [6.831, 6.236, 19.69], [0.482, 5.981, 23.917], [8.831, 4.196, 18.491], [5.735, 5.984, 23.911], [5.279, 4.967, 15.647], [4.092, 2.402, 20.296], [6.887, 4.231, 23.477], [2.925, 5.975, 23.865], [9.686, 9.582, 20.23], [0.168, 4.229, 22.104], [9.552, 2.481, 22.383], [0.151, 5.959, 18.818], [2.889, 0.729, 21.906], [5.415, 4.229, 22.095], [2.926, 2.471, 23.87], [3.924, 5.982, 20.245], [9.553, 5.981, 22.379], [3.228, 4.53, 17.639], [0.483, 2.478, 23.92], [5.546, 4.058, 18.748], [1.601, 1.696, 18.578], [9.262, 1.087, 17.933], [4.364, 9.57, 20.306], [4.922, 3.251, 17.02], [5.277, 6.956, 16.119], [1.174, 4.243, 19.328], [1.875, 4.217, 16.086], [5.416, 7.727, 22.085], [4.298, 5.977, 22.39], [2.892, 7.717, 21.905], [8.174, 2.484, 23.849], [8.047, 7.73, 19.701], [4.741, 1.3, 17.876], [1.606, 7.149, 19.132], [1.635, 7.726, 23.49], [1.633, 4.226, 23.496], [8.142, 4.231, 21.892], [10.406, 7.203, 14.399], [3.402, 7.925, 19.374], [8.142, 0.735, 21.891], [6.883, 0.731, 23.474], [9.382, 6.189, 20.358], [8.457, 0.67, 19.679], [8.174, 9.481, 23.841], [3.225, 4.236, 19.653], [6.924, 2.051, 19.841], [5.326, 0.79, 19.686], [2.89, 4.218, 21.912], [0.484, 9.478, 23.918], [4.299, 9.477, 22.382], [7.121, 7.38, 15.881], [1.635, 0.727, 23.492], [4.336, 0.27, 14.961], [0.17, 7.731, 22.096], [7.289, 4.292, 19.729], [5.735, 9.481, 23.904], [8.174, 5.984, 23.843], [0.425, 5.478, 16.873], [8.145, 7.728, 21.889], [9.115, 7.281, 18.059], [4.533, 7.588, 17.807], [5.413, 0.731, 22.089], [10.36, 2.751, 18.262], [6.69, 3.857, 14.592], [1.387, 0.295, 20.093], [0.671, 2.847, 12.735], [1.63, 5.147, 14.339], [9.062, 6.252, 15.839], [10.398, 9.284, 16.797], [8.466, 4.558, 14.733], [2.811, 0.717, 16.946], [0.581, 2.792, 16.352], [3.309, 2.705, 15.867], [4.445, 1.391, 12.97], [2.221, 9.534, 15.708], [7.004, 9.734, 19.44], [7.193, 2.631, 10.739], [2.412, 9.63, 18.644], [6.232, 2.596, 13.201], [7.036, 10.217, 14.858]]}, "structure_after_r2SCAN": {"cell_angstrom": [10.5, 10.5, 29.0], "elements": "O O O O O Si Si O Si Si Si O Si Si O O O Si O Si Si O O Si Si Si O O O O O Si O O O O O O O O Si O O O Si O O O O O O O O Si O O O Si Si O Si Si Si O Si O Si O O O O O Hf O O O Hf O Hf O O O O O O O Hf O O O Hf Hf O O O O Hf O O O O O O Hf Hf O Hf O Hf O O Hf O O Hf Hf O O Hf O Hf O Hf O Hf O Hf O O Hf O Hf O O Hf O O O O O O O Hf Hf Tb Rb O Tb Rb O Tb O O Tb O O Rb O O Rb", "tags": "1010110000001111001011010011000100110011101000010101110010110100101101102112222212121122122122212121111111122221112221122112111222121212212112111111111111111111", "positions_angstrom": [[9.714, 7.436, 10.519], [6.463, 9.793, 5.08], [7.972, 5.866, 12.031], [7.145, 3.904, 5.46], [5.154, 5.485, 11.914], [9.371, 0.761, 8.835], [5.062, 9.721, 5.918], [4.737, 3.018, 6.004], [2.286, 0.317, 5.997], [1.471, 7.931, 7.266], [6.609, 5.971, 8.353], [3.157, 4.156, 7.734], [0.982, 6.438, 13.481], [9.411, 5.986, 11.232], [1.182, 8.072, 8.849], [3.367, 3.534, 12.556], [5.326, 6.929, 7.978], [5.747, 4.28, 6.195], [2.199, 7.262, 12.74], [3.699, 2.698, 7.193], [0.264, 8.622, 10.056], [4.75, 3.42, 10.409], [3.79, 0.089, 5.361], [3.95, 4.448, 11.402], [8.681, 3.822, 6.028], [6.807, 9.943, 8.347], [9.916, 9.963, 9.628], [3.994, 8.6, 11.131], [4.597, 8.189, 5.808], [6.177, 4.528, 7.746], [0.676, 4.201, 8.372], [3.862, 2.115, 9.901], [8.748, 3.639, 7.648], [8.982, 10.395, 5.14], [0.119, 5.684, 12.25], [6.756, 5.924, 9.908], [1.889, 9.407, 6.709], [8.011, 6.479, 7.632], [9.742, 2.194, 9.573], [7.734, 0.731, 8.798], [2.194, 4.14, 9.056], [4.516, 2.015, 8.412], [6.64, 2.898, 16.18], [9.978, 0.842, 7.357], [9.97, 1.032, 5.741], [5.452, 10.163, 7.457], [8.366, 7.775, 5.317], [2.298, 2.636, 9.682], [2.732, 6.909, 7.014], [1.291, 9.101, 11.199], [0.962, 0.732, 5.133], [2.902, 9.79, 13.168], [3.875, 0.942, 10.918], [2.636, 8.66, 12.023], [9.45, 2.54, 5.381], [2.49, 1.681, 6.871], [6.352, 7.836, 11.804], [7.912, 9.303, 5.658], [5.567, 9.156, 11.225], [6.27, 9.285, 9.712], [9.066, 6.73, 6.372], [6.49, 6.302, 11.451], [4.341, 6.862, 6.669], [4.889, 5.607, 5.764], [3.39, 9.594, 14.748], [9.337, 5.275, 5.69], [9.746, 3.718, 8.927], [5.892, 10.377, 12.182], [0.046, 7.358, 6.702], [2.771, 5.073, 10.299], [9.347, 4.726, 10.142], [7.828, 9.237, 7.292], [9.628, 9.841, 22.401], [4.219, 8.204, 14.9], [9.842, 2.537, 20.274], [0.241, 1.092, 22.122], [6.96, 8.091, 23.492], [5.808, 2.841, 23.931], [4.369, 2.84, 22.412], [3.0, 9.833, 23.874], [7.0, 6.585, 19.735], [0.556, 6.342, 23.937], [8.874, 4.52, 18.593], [5.809, 6.345, 23.931], [5.359, 5.184, 15.671], [4.17, 2.758, 20.313], [6.96, 4.592, 23.497], [2.999, 6.336, 23.885], [9.745, 9.917, 20.245], [0.242, 4.59, 22.125], [9.625, 2.842, 22.404], [0.248, 6.251, 18.8], [2.963, 1.09, 21.926], [5.488, 4.59, 22.115], [3.0, 2.832, 23.89], [4.012, 6.332, 20.26], [9.627, 6.342, 22.4], [3.248, 4.712, 17.636], [0.556, 2.839, 23.941], [5.597, 4.426, 18.774], [1.663, 2.009, 18.76], [9.295, 1.473, 17.943], [4.392, 9.928, 20.31], [4.988, 3.519, 17.086], [5.334, 7.16, 16.136], [1.252, 4.569, 19.435], [1.982, 4.308, 16.05], [5.49, 8.088, 22.106], [4.371, 6.338, 22.411], [2.966, 8.078, 21.926], [8.247, 2.845, 23.869], [8.217, 8.078, 19.702], [4.756, 1.566, 17.888], [1.798, 7.35, 18.935], [1.708, 8.087, 23.51], [1.707, 4.586, 23.517], [8.216, 4.591, 21.912], [10.474, 7.297, 14.386], [3.514, 8.236, 19.335], [8.216, 1.096, 21.912], [6.957, 1.092, 23.495], [9.582, 6.617, 20.369], [8.529, 1.039, 19.705], [8.247, 9.842, 23.862], [3.283, 4.585, 19.697], [6.97, 2.38, 19.858], [5.357, 1.143, 19.718], [2.964, 4.579, 21.933], [0.557, 9.839, 23.938], [4.373, 9.838, 22.403], [7.171, 7.586, 15.884], [1.709, 1.088, 23.513], [4.334, 0.392, 14.996], [0.244, 8.092, 22.116], [7.327, 4.618, 19.782], [5.808, 9.841, 23.924], [8.248, 6.345, 23.864], [0.37, 5.312, 16.957], [8.218, 8.089, 21.909], [9.262, 7.58, 18.012], [4.706, 7.898, 17.829], [5.486, 1.092, 22.11], [10.467, 3.108, 18.307], [6.738, 4.035, 14.637], [1.503, 0.5, 20.148], [0.751, 2.882, 12.568], [1.637, 5.211, 14.31], [9.111, 6.423, 15.86], [10.211, 9.697, 16.523], [8.51, 4.719, 14.748], [2.705, 1.057, 16.94], [0.915, 2.708, 16.423], [3.501, 2.951, 15.788], [4.55, 1.459, 13.018], [2.13, 9.817, 15.701], [7.106, 10.08, 19.371], [7.237, 2.524, 10.873], [2.47, 9.897, 18.592], [6.286, 2.742, 13.281], [6.81, 10.642, 16.143]]}, "notes_on_the_results": {"known_limit": "Where our DFT code holds a lanthanide's 4f shell in the core, it uses pslibrary's PAW files with an added f projector. That projector was set by agreement with VASP, so a repeat in VASP isn't wholly independent. "}, "run_times": ["melt and quench of 2 cells with the learned potential PET-MAD, 64 runs (160 atoms): 2,003 to 4,885 s each on 4 vCPUs (AMD EPYC, Intel Xeon).", "r²SCAN relaxation in our DFT code, 125 runs (160 atoms): 117 to 984 s each on 16 vCPUs (AMD EPYC, Intel Xeon).", "HSE06 single point in our DFT code, 4 runs (160 atoms): 508 to 634 s each on 16 vCPUs (AMD EPYC)."]}